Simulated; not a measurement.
{"formula": "BaPd4Si4", "space_group": "I4/m", "property": "orbital make-up of the electronic states", "method": {"name": "r²SCAN, with Löwdin's projections of the states", "program": "our DFT code", "known_error": "In our tests on 61 crystals, our DFT code and VASP agreed within 0.05 eV on a centre and 1 point on a share nine times in ten, but another choice of orbitals often changes a share by 10 to 60% of itself, and typically moves a centre by 0.1 eV, or by 0.3 for an early metal's d and 0.7 for a metal's p."}, "notes": ["Our DFT code projects the states on free atoms' orbitals, made orthogonal by Löwdin's method, and our own script averages over energy, so counts and shares are approximate.", "A shell's centre is the mean energy of the middle 80% of its filled states, over all its element's atoms, and its marks are the means around their 10% and 90% points. Its count includes its share of the bonds, so a formally empty shell has one too.", "Energies are from the Fermi level, and states are counted down to −12 eV, or −17 for Ba 5p and Si 3p. A shell may have gaps between its marks, so its centre is a mean and needn't be a level. Weight in a distant band can pull a mark far out, and the centre too.", "Densities of states are of both spins, and are converged to about 5%, except beside narrow peaks and in dips. Those at the Fermi level are averaged over about 0.1 eV, so beside a steep edge they take in its tail.", "The rest of the states lies in shells that aren't named, such as most elements' outer s, or in no orbital, as between the atoms. Most metals' empty p shells aren't projected on, so their neighbours' counts and shares take in part of that weight.", "The empty d shell of Ba is projected on for the shares, and not for the counts.", "The d shell of Ba is wide enough to take in part of the neighbours' states, so its weight at the Fermi level can be too high.", "These states are calculated without spin–orbit coupling, which would split Ba 5p."], "caution": "The crystal's structure or ground state is in some doubt; see the notes after the results.", "structure": {"cell": {"a": 8.478, "c": 4.58}, "sites": [["Ba", "2a", 0, 0, 0], ["Pd", "8h", 0.1895, 0.3341, 0], ["Si", "8h", 0.1161, 0.6098, 0]], "relaxed_in": "r²SCAN", "starting_structure": "a calculated one, made by putting other elements into a structure from the Materials Project or the Crystallography Open Database and relaxing it with the learned potential PET-OMat"}, "values": {"filled_shells": {"Ba 5p": {"electrons_per_atom": 6.0, "centre_eV": -14.26, "lower_mark_eV": -14.3, "upper_mark_eV": -13.3}, "Pd 4d": {"electrons_per_atom": 9.3, "centre_eV": -4.52, "lower_mark_eV": -6.5, "upper_mark_eV": -2.9}, "Si 3p": {"electrons_per_atom": 2.9, "centre_eV": -4.4, "lower_mark_eV": -8.7, "upper_mark_eV": -1.3}}, "states_at_the_fermi_level_per_eV_per_atom": 0.17, "mean_states_per_eV_per_atom_in_ranges_from_the_fermi_level": {"−1.5 to 0 eV": 0.19, "−0.3 to 0 eV": 0.12, "0 to 0.3 eV": 0.37, "0 to 1.5 eV": 0.4}, "shares_at_the_fermi_level_percent": {"Ba 5d": 38, "Si 3p": 31, "Pd 4d": 14, "the rest": 17}, "states_at_the_fermi_level_per_eV_per_atom_of_its_element": {"Ba 5d": 0.56, "Pd 4d": 0.052, "Si 3p": 0.12}}, "ground_state": {"method": "r²SCAN", "program": "our DFT code", "energy_above_hull_meV_per_atom": 0, "magnetic_order": "none"}, "notes_on_the_results": {"notes": ["Within 1.5 eV of the Fermi level the density of states, per eV and atom and averaged over about 0.1 eV, is highest (0.57) at +0.35 eV. Within 1.5 eV of the Fermi level it is lowest (0.10) at −0.10 eV.", "The remaining notes are on the crystal's structure and ground state.", "The crystal's relaxation began in space group I4 with 9 atoms in the primitive cell, and ended within 0.03 Å of the higher symmetry of space group I4/m.", "Learned potentials relaxed some other structures of this formula and put them higher, and DFT didn't calculate them, so one may still be lower."]}, "run_times": {"this_property": ["Our DFT code, r²SCAN single point with density of states, 2 runs (9 atoms, 9×9×9 k-mesh, 16×16×16 k-mesh for the density of states): 62 to 65 s each on 16 vCPUs (AMD EPYC).", "Of these, the runs added for the analysis of the shells (methods run: r²SCAN) used 17 vCPU-minutes.", "Of these, the runs added for the analysis of the Fermi level (methods run: r²SCAN) used 17 vCPU-minutes.", "A calculation may also rest on runs that weren't added for it."]}}